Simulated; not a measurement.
{"formula": "Mg2PdAu8", "space_group": "C2/m", "property": "Mössbauer parameters", "of": {"nucleus": "197Au"}, "method": {"name": "r²SCAN", "program": "dft", "known_error": "Those of linear gold(I) were 11 to 38% too small, and those of square-planar gold(III) up to 1.9 mm/s off, most of all where the measured one is near zero."}, "notes": ["Spin–orbit coupling is left out, which can move the gradients at and beside Au. In our tests it moved some heavy elements' by next to nothing, and Bi's in Bi₂Se₃ by over half.", "Where the asymmetry is near 1, the signs and Vzz's axis say little."], "structure": {"cell": {"a": 14.801, "b": 4.054, "c": 6.528, "beta": 106.18}, "sites": [["Mg", "4i", 0.366, 0, 0.8202], ["Pd", "2a", 0, 0, 0], ["Au", "4i", 0.0884, 0, 0.4457], ["Au", "4i", 0.181, 0, 0.9082], ["Au", "4i", 0.2696, 0, 0.3628], ["Au", "4i", 0.4548, 0, 0.259]], "relaxed_in": "r²SCAN", "starting_structure": "a calculated one from the Alexandria database"}, "values": {"sites": {"Au1": {"isomer_shift_mm_per_s": null, "quadrupole_splitting_mm_per_s": -0.94, "Vzz_1e21_V_per_m2": -8.33, "asymmetry": 0.62, "Vzz_axis": "at 39° to its shortest bond (to Pd)"}, "Au2": {"isomer_shift_mm_per_s": null, "quadrupole_splitting_mm_per_s": 0.7, "Vzz_1e21_V_per_m2": 5.93, "asymmetry": 0.87, "Vzz_axis": "at 82° to its shortest bond (to Au)"}, "Au3": {"isomer_shift_mm_per_s": null, "quadrupole_splitting_mm_per_s": -0.67, "Vzz_1e21_V_per_m2": -5.91, "asymmetry": 0.61, "Vzz_axis": "at 46° to its shortest bond (to Au)"}, "Au4": {"isomer_shift_mm_per_s": null, "quadrupole_splitting_mm_per_s": -1.06, "Vzz_1e21_V_per_m2": -9.53, "asymmetry": 0.54, "Vzz_axis": "along b"}}}, "ground_state": {"method": "r²SCAN", "program": "dft", "energy_above_hull_meV_per_atom": 6, "magnetic_order": "none"}, "notes_on_the_results": {"notes": ["The parameters are for atoms at rest. Velocities are for the γ ray of 77.3 keV. The splitting has the sign of eQVzz, for the ground level's tabulated quadrupole moment Q of +547 mb (Stone, IAEA, INDC(NDS)-0833, 2021). A site's number counts its element's sites in the structure's order.", "At Au1 the isomer shift comes out as +0.63 mm/s.", "At Au2 the isomer shift comes out as +0.86 mm/s.", "At Au3 the isomer shift comes out as +0.83 mm/s.", "At Au4 the isomer shift comes out as +0.95 mm/s.", "By Löwdin's projections in the DFT code, Au1's d orbitals hold 9.78 electrons, and dxy + dx²−y² − (dxz + dyz)/2 − dz² is +0.01, with z along the axis of Vzz; Au2's d orbitals hold 9.78 electrons, and dxy + dx²−y² − (dxz + dyz)/2 − dz² is −0.01, with z along the axis of Vzz; Au4's d orbitals hold 9.78 electrons, and dxy + dx²−y² − (dxz + dyz)/2 − dz² is +0.01, with z along the axis of Vzz. These counts move charge from anions to cations, so they compare only between sites with like neighbours, and to about 0.03 electron. A positive imbalance makes Vzz more positive, but uneven p orbitals, which aren't counted, often outweigh it.", "The isomer shift is against a source in Pt, from the density at the nucleus by a straight line that is fitted to the measured shifts of 12 sites. It misses those by nearly a fifth of their range, so the shift isn't given as a value."]}, "run_times": {"this_property": ["r²SCAN single point with electric field gradients (11 atoms, 1,080 k-points): 67 s on 16 vCPUs (Intel Xeon).", "r²SCAN single point with electric field gradients on a coarser k-mesh as a check (11 atoms, 512 k-points): 2.0 min on 4 vCPUs (Intel Xeon).", "r²SCAN single point (11 atoms, 512 k-points): 22 s on 16 vCPUs (AMD EPYC).", "Together these used 32 vCPU-minutes."]}}